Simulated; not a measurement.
{"formula": "Rb2KHgF5", "space_group": "Immm", "property": "Bader charges", "method": {"name": "r²SCAN, with Bader's analysis of the density", "program": "our DFT code", "known_error": "In our tests on over 100 crystals, our DFT code's and VASP's mean charges of an element differed by 0.01 e in the median, and by about 0.3 e at most, in perchlorates, where our DFT code's match a calculation with all the electrons."}, "notes": ["Sites are numbered by element in the order of the structure's list, and are given only where an element's atoms differ by 0.05 e or more.", "A Bader charge is not an oxidation state: in a salt it's usually smaller, and in an alloy it also counts how the atoms share the space.", "Our own script averages the atoms' charges, and gives any maximum of the density on a bond between two like atoms of a non-metal or metalloid to those atoms.", "The values leave out spin–orbit coupling.", "The remaining notes are on the crystal's structure and ground state.", "The gap of a halide in r²SCAN is typically 25 to 35% too narrow, by our tests.", "With spin–orbit coupling a gap in r²SCAN is usually too narrow, so it needn't be nearer the real one than the gap without."], "values": {"mean_charges_e": {"Rb": 0.89, "K": 0.92, "Hg": 1.27, "F": -0.8}, "charges_of_unlike_sites_e": {"F1": -0.75, "F2": -0.81}, "mean_basin_volumes_Å3": {"Rb": 25.8, "K": 23.6, "Hg": 17.3, "F": 17.5}}, "structure": {"cell": {"a": 4.444, "b": 6.306, "c": 13.357}, "sites": [["Rb", "4i", 0, 0, 0.2907], ["K", "2b", 0, 0.5, 0.5], ["Hg", "2d", 0.5, 0, 0.5], ["F", "2c", 0.5, 0.5, 0], ["F", "8l", 0, 0.2495, 0.1257]], "relaxed_in": "r²SCAN", "starting_structure": "a calculated one from the Alexandria database"}, "ground_state": {"method": "r²SCAN", "program": "our DFT code", "energy_above_hull_meV_per_atom": 64, "magnetic_order": "none"}, "notes_on_the_results": {"notes": ["The basins leave out 4% of the cell, where the density is under 0.001 electrons per bohr³."]}, "run_times": {"this_property": ["Our DFT code, r²SCAN single point with Bader charges (9 atoms, 192 k-points): 13 s on 4 vCPUs (Intel Xeon)."]}}